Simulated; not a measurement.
{"formula": "Ga3AlN4", "space_group": "Cm", "property": "point defect", "of": {"defect": "N vacancy", "site": ["N", "2a", 0.4379, 0, 0.7712]}, "method": {"name": "r²SCAN supercell at one k-point, searched from several starting structures in PBEsol, corrected for its size, and set against HSE06's band edges", "program": "VASP 6.6.1, with our DFT code for the band edges and the permittivity, and pydefect 0.10.1 for the correction", "known_error": "Seven anion vacancies' levels were 0.6 eV from measured ones on average; formation energies were 0.5 eV off for Schottky and Frenkel pairs, nearly all in halides, and a like calculation of neutral oxygen vacancies was 0.8 eV off."}, "notes": ["The remaining notes are on the crystal's structure and ground state.", "The gap in r²SCAN is typically 20 to 30% too narrow, by our tests."], "caution": "Some of these results are doubtful; see the notes after them.", "values": {"host_band_gap_eV": 3.73, "stable_charges": [3, 2, 1, 0, -1], "transition_levels": [{"charges": "+3/+2", "above_valence_band_eV": 0.35, "below_conduction_band_eV": 3.38}, {"charges": "+2/+1", "above_valence_band_eV": 0.42, "below_conduction_band_eV": 3.31}, {"charges": "+1/0", "above_valence_band_eV": 3.12, "below_conduction_band_eV": 0.61}, {"charges": "0/-1", "above_valence_band_eV": 3.4, "below_conduction_band_eV": 0.32}], "formation_energy_with_fermi_level_at_valence_band_top_eV": {"+3": -1.1, "+2": -0.74, "+1": -0.33, "0": 2.79, "-1": 6.2, "-2": 10.64}, "formation_energy_with_fermi_level_in_mid_gap_eV": 1.54, "growth_for_these_energies": {"favours_the_defect": "most", "chemical_potentials_from_elements_at_0_K_eV": {"N": -1.31}, "in_equilibrium_with": ["elemental Ga", "solid AlN from the Materials Project"]}, "opposite_growth": {"chemical_potentials_from_elements_at_0_K_eV": {"N": -1.03}, "in_equilibrium_with": ["N₂ gas at 1000 K and 1 bar"], "adds_to_formation_energy_eV": 0.28}, "unpaired_electrons": {"+3": 0, "+2": 1, "+1": 0, "0": 1, "-1": 0}, "capture_of_a_carrier": {"charge_before": 0, "captures": "hole", "zero_phonon_line_eV": 3.12, "relaxation_energy_eV": 0.67, "mean_phonon_energy_meV": 51, "huang_rhys_factor": 13.2, "classical_barrier_to_nonradiative_capture_eV": 2.21, "emission_peak_if_radiative_eV": 2.44, "emission_width_at_300_K_eV": 0.5}}, "structure": {"cell": {"a": 11.647, "b": 3.164, "c": 5.477, "beta": 118.05}, "sites": [["Ga", "2a", 0, 0, 0], ["Ga", "2a", 0.2487, 0, 0.5817], ["Ga", "2a", 0.498, 0, 0.4964], ["Al", "2a", 0.7482, 0, 0.0808], ["N", "2a", 0.1908, 0, 0.1837], ["N", "2a", 0.4379, 0, 0.7712], ["N", "2a", 0.6879, 0, 0.6937], ["N", "2a", 0.9332, 0, 0.2651]], "relaxed_in": "r²SCAN", "starting_structure": "an ordered model of a disordered alloy, made by putting other elements into a structure from the Materials Project or the Crystallography Open Database and relaxing it with the learned potential PET-OMat"}, "ground_state": {"method": "r²SCAN", "program": "our DFT code", "energy_above_hull_meV_per_atom": 4, "magnetic_order": "none"}, "notes_on_the_results": {"notes": ["Charges from +3 to −3 were calculated, in a supercell of 72 atoms whose images lie 9.5 Å apart. There, at one mean-value k-point, away from Γ, VASP relaxed 21 defect structures with PBEsol, and then, with r²SCAN, the best at each charge that the defect held. A relaxation stops, often at its first step in the second functional, once it is predicted to gain under 4 meV more in the first or 8 meV in the second, and that gain is counted. One that runs out of steps may have up to 50 meV left. The size correction (after Kumagai and Oba) uses a static permittivity of 9.0 to 10.1 by axis. Of three sites it is on the one that is lowest at a charge of +3, by 0.25 and 0.87 eV in PBEsol. Its other charges were started only there, and on another site its levels may differ. Of the four sites that N has, only three were calculated.", "Aligned by the mean electrostatic potential, HSE06's valence-band top lies 0.59 eV below r²SCAN's, and its conduction-band bottom 0.26 eV above r²SCAN's, whose gap is 2.89 eV with the supercell's settings. Unless it is said below, a deep level stays put while those edges move, so its depth changes by that edge's shift.", "At a charge of +3, its 4 nearest Ga (at first 1.94 Å away) move about 0.4 Å outwards. At a charge of +2, with one unpaired electron, its 4 nearest Ga (at first 1.94 Å away) move about 0.2 Å outwards. At a charge of +1, its 4 nearest Ga (at first 1.94 Å away) move by under 0.05 Å on average. At a charge of 0, with one unpaired electron and 58% of the atoms' spin on four Ga and one N, its 4 nearest Ga (at first 1.94 Å away) move about 0.05 Å inwards. At a charge of −1, its 4 nearest Ga (at first 1.94 Å away) move about 0.15 Å inwards.", "These energies put the crystal 4 meV per atom above its competing phases of other formulas, which is within the functional's error, so it is taken as level with them, which narrows the chemical potentials' range or fixes them.", "At a charge of 0 the defect can capture a hole from the valence-band top, which frees 3.12 eV. The atoms then move, by 2.6 amu^½ Å in mass-weighted distance, and give 0.67 eV to phonons, so the emission peaks at 2.44 eV. Of that relaxation, 0.17 eV is the correction for the cell's size, mostly for the ions' polarisation beyond it. The motion and its forces are only those within the cell. By the forces that set off that motion, the phonons' mean energy is 51 meV, and so the Huang–Rhys factor is 13. That makes the band 0.44 eV wide at half its height in the cold, and 0.50 eV at 300 K. The two states' parabolas cross 2.2 eV up, which is the classical barrier to capture without light. Any error in HSE06's gap passes into these energies. Stiff modes rule the phonons' mean energy, so the Huang–Rhys factor is a lower bound. In our tests in GaN, this method's emission peaks were 0.15 to 0.9 eV too low.", "With the Fermi level at the valence-band top, the formation energy is 15.33 eV at a charge of −3. By these runs that charge is never stable, and in a larger cell the defect may not keep it.", "N₂ is taken as no richer than at 1000 K and 1 bar, and all else is at 0 K. With the Fermi level less than 0.37 eV above the valence-band top its energy is below zero, so it would form until it had pushed the Fermi level back.", "The size correction reaches 1.5 eV, so the energy at a charge of +3 is less sure. The level (+3/+2) lies inside r²SCAN's own valence band, and would leave the gap if it moved with that edge to HSE06's. The level (+2/+1) lies inside r²SCAN's own valence band, and would leave the gap if it moved with that edge to HSE06's. The charge +2 is stable by only 0.03 eV, which is within this method's error, so it may not be stable at all. HSE06 often makes so wide a gap too narrow, by a few tenths of an eV or, in the widest, by over 2 eV, so levels may lie further from one edge or both than is given, and one just inside the true gap may be missed. The edges' error also passes into the formation energies of charged states, and of those with a shallow or localised carrier.", "Another form of this crystal is 1 meV per atom lower, so this one may be unstable to a distortion that this supercell can't hold."]}, "run_times": {"this_property": ["Our DFT code, r²SCAN single point (8 atoms, 120 k-points): 7 s on 4 vCPUs (AMD EPYC).", "Our DFT code, HSE06 single point (8 atoms, 135 k-points): 28 s on 16 vCPUs (AMD EPYC).", "Our DFT code, r²SCAN single point with band energies (8 atoms, 243 k-points, bands at 4 k-points): 7 s on 4 vCPUs (AMD EPYC).", "Our DFT code, r²SCAN DFPT Γ-point phonons, permittivity and Born charges with their ground state (8 atoms, 200 k-points, further k-points of its own for the field's response): 19 s on 16 vCPUs (AMD EPYC).", "pydefect, finite-size charge corrections, 26 runs: 2 to 3 s each on 4 vCPUs, summing to 62 s.", "Its runs, timed or not, include those on the perfect crystal, and any on an element, but not those behind its hull of competing phases."]}}